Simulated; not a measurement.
{"formula": "Sc3Se4", "space_group": "C2/m", "property": "surface energy and work function", "of": {"face": "(1 0 0)", "termination": "half a plane of Sc, with 2 Se at 1.58 Å beneath it as cut"}, "method": {"name": "r²SCAN on a slab", "program": "dft", "known_error": "In our r²SCAN tests, work functions were 0.2 eV too low on average and up to 0.7 (37 faces of 16 crystals), and five elements' mean surface energies within 21% of measurement; compounds' are untested."}, "notes": ["The surface stress is rough: in our test on one face of a metal, it went from 0.8 to 1.9 N/m with the mesh and the thickness.", "The cut leaves half of one plane on each side, and a face that ends in a whole plane can have very different values.", "The cut breaks 11.7 Sc–Se (2.68 to 2.72 Å) bonds per nm², for the two new faces together.", "The slab is bare and stoichiometric. A learned potential (PET-OMat) chose its cut and starting positions, from which r²SCAN relaxed it. A reconstruction may have been missed, and no other thickness was tried."], "structure": {"cell": {"a": 12.784, "b": 3.842, "c": 6.662, "beta": 101.11}, "sites": [["Sc", "2a", 0, 0, 0], ["Sc", "4i", 0.2483, 0, 0.7438], ["Se", "4i", 0.1271, 0, 0.3695], ["Se", "4i", 0.3759, 0, 0.1259]], "relaxed_in": "r²SCAN", "starting_structure": "a guess, made by putting other elements into another crystal's structure, and relaxing or resizing it with learned potentials", "slab": {"atoms": 28, "thickness_A": 12.5, "surface_cell": {"a": 7.68, "b": 7.69, "gamma": 60.0}}}, "values": {"surface_energy_J_per_m2": 0.78, "work_function_eV": 2.37, "tensile_surface_stress_averaged_over_directions_N_per_m": -0.4, "outer_atoms_move_out_from_slab_middle_A": {"Sc": -0.57}}, "ground_state": {"method": "r²SCAN", "program": "dft", "energy_above_hull_meV_per_atom": 0, "magnetic_order": "none"}, "run_times": {"this_property": ["The learned potential PET-OMat, first guess at the structure, which DFT may not use (7 atoms): 11 s on 4 vCPUs (AMD EPYC).", "The learned potential PET-OMat, screening and relaxations of candidate slabs, 3 runs (at most 112 atoms): from 44 s (1 face) to 2.2 min (16 faces) on 16 vCPUs, summing to 3.7 min.", "r²SCAN relaxation in a fixed cell, 3 runs (cell with vacuum): from 14 s (14 atoms, 60 k-points, 5 steps) to 50 s (28 atoms, 25 k-points, 5 steps) on 16 vCPUs, summing to 1.9 min.", "r²SCAN single point, 6 runs: from 22 s (14 atoms, 135 k-points, cell with vacuum) to 47 s (14 atoms, 704 k-points) on 16 vCPUs, summing to 3.5 min.", "Together these used 2.4 vCPU-hours.", "These runs were for 3 cuts of its faces together."]}}